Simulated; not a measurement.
{"series": "Ni adatoms at a close-packed step of metals' bcc (110) faces", "what_changes": "the substrate's metal", "about": "These values are gathered from the members' own records, and the series may have further members that aren't given here. A pair of members is compared in the methods that have both. The methods disagree on it if two put it in opposite orders, each by more than any stated margin, and it's otherwise too close to tell if one is within that margin. Signs are counted likewise. A percentage is null where the mean size is within the margin. Agreement between methods doesn't show that they're right.", "quantities": [{"quantity": "barrier for hopping along the step's foot, in eV", "methods_and_checks": ["Plane-wave PAW in the DFT code. Sites and paths were searched on a learned potential that was corrected to each member's first method, and were converged in every semilocal one, while any hybrid's values are single points. The steps lie only four to six rows apart, and wider terraces weren't tried. That, the slab's thinness and its k-mesh can each move a small value by a large part of itself. A barrier for hopping is the highest saddle on the lowest route that was found from the adatom's lowest site to a copy of it, less that site's energy. Against 5 measured barriers along steps, r²SCAN+rVV10's median error is 35% (0.27 eV), and against 10 measured Ehrlich–Schwoebel barriers it is 0.15 eV (120% of their mean size), with 0.68 eV the worst. PBEsol's are 39% and 136%, and RPBE's 30% and 98%. Always guessing the median measured value would err by 18% and 0.05 eV (44%), so both miss our marks. It was noticed afterwards that one measured descent probably counts from a trap at the step's brink. Counted so, r²SCAN+rVV10's median error falls to 0.10 eV (85%), which still misses. Real steps have kinks, at which descent can be easier."], "members": [{"member": "V(110)", "note": "Its own record lists a doubt, and the adatom is only metastable on the surface.", "PBEsol": 0.358, "r²SCAN+rVV10": 0.36, "RPBE": 0.326}, {"member": "Fe(110)", "RPBE": 0.304, "r²SCAN+rVV10": 0.321}, {"member": "Nb(110)", "note": "Its own record lists a doubt.", "PBEsol": 0.442, "r²SCAN+rVV10": 0.427, "RPBE": 0.401}, {"member": "Mo(110)", "note": "Its own record lists a doubt.", "r²SCAN+rVV10": 0.532, "PBEsol": 0.513, "RPBE": 0.439}, {"member": "Ta(110)", "note": "Its own record lists a doubt.", "PBEsol": 0.512, "r²SCAN+rVV10": 0.512, "RPBE": 0.457}, {"member": "W(110)", "note": "Its own record lists a doubt.", "r²SCAN+rVV10": 0.576, "PBEsol": 0.541, "RPBE": 0.468}], "agreement": {"margin": 0.02, "RPBE against r²SCAN+rVV10": {"on_each_member's_sign": {"agree": 6, "disagree": 0}, "on_each_pair's_order": {"agree": 13, "disagree": 0, "too_close_to_tell": 2}, "mean_difference": -0.0555, "mean_absolute_difference_as_percent_of_the_mean_size": 12.2, "mean_absolute_difference_in_changes_between_members_as_percent_of_their_mean_size": 36.1}, "PBEsol against r²SCAN+rVV10": {"on_each_member's_sign": {"agree": 5, "disagree": 0}, "on_each_pair's_order": {"agree": 9, "disagree": 0, "too_close_to_tell": 1}, "mean_difference": -0.0082, "mean_absolute_difference_as_percent_of_the_mean_size": 2.9, "mean_absolute_difference_in_changes_between_members_as_percent_of_their_mean_size": 22.2}}}, {"quantity": "Ehrlich–Schwoebel barrier, by a hop, in eV", "methods_and_checks": ["Plane-wave PAW in the DFT code. Sites and paths were searched on a learned potential that was corrected to each member's first method, and were converged in every semilocal one, while any hybrid's values are single points. The steps lie only four to six rows apart, and wider terraces weren't tried. That, the slab's thinness and its k-mesh can each move a small value by a large part of itself. An Ehrlich–Schwoebel barrier is the descent's saddle less that of the terrace's hop. Against 5 measured barriers along steps, r²SCAN+rVV10's median error is 35% (0.27 eV), and against 10 measured Ehrlich–Schwoebel barriers it is 0.15 eV (120% of their mean size), with 0.68 eV the worst. PBEsol's are 39% and 136%, and RPBE's 30% and 98%. Always guessing the median measured value would err by 18% and 0.05 eV (44%), so both miss our marks. It was noticed afterwards that one measured descent probably counts from a trap at the step's brink. Counted so, r²SCAN+rVV10's median error falls to 0.10 eV (85%), which still misses. Real steps have kinks, at which descent can be easier."], "members": [{"member": "V(110)", "note": "Its own record lists a doubt, and the adatom is only metastable on the surface.", "PBEsol": 1.001, "r²SCAN+rVV10": 1.244, "RPBE": 0.94}, {"member": "Fe(110)", "RPBE": 0.965, "r²SCAN+rVV10": 1.231}, {"member": "Nb(110)", "note": "Its own record lists a doubt.", "PBEsol": 0.737, "r²SCAN+rVV10": 0.786, "RPBE": 0.637}, {"member": "Mo(110)", "note": "Its own record lists a doubt.", "r²SCAN+rVV10": 0.596, "PBEsol": 0.568, "RPBE": 0.45}, {"member": "Ta(110)", "note": "Its own record lists a doubt.", "PBEsol": 0.763, "r²SCAN+rVV10": 0.815, "RPBE": 0.641}, {"member": "W(110)", "note": "Its own record lists a doubt.", "r²SCAN+rVV10": 0.523, "PBEsol": 0.5, "RPBE": 0.389}], "agreement": {"margin": 0.02, "RPBE against r²SCAN+rVV10": {"on_each_member's_sign": {"agree": 6, "disagree": 0}, "on_each_pair's_order": {"agree": 13, "disagree": 0, "too_close_to_tell": 2}, "mean_difference": -0.196, "mean_absolute_difference_as_percent_of_the_mean_size": 22.6, "mean_absolute_difference_in_changes_between_members_as_percent_of_their_mean_size": 22.3}, "PBEsol against r²SCAN+rVV10": {"on_each_member's_sign": {"agree": 5, "disagree": 0}, "on_each_pair's_order": {"agree": 10, "disagree": 0}, "mean_difference": -0.079, "mean_absolute_difference_as_percent_of_the_mean_size": 10.0, "mean_absolute_difference_in_changes_between_members_as_percent_of_their_mean_size": 27.9}}}, {"quantity": "Ehrlich–Schwoebel barrier, by exchange, in eV", "methods_and_checks": ["Plane-wave PAW in the DFT code. Sites and paths were searched on a learned potential that was corrected to each member's first method, and were converged in every semilocal one, while any hybrid's values are single points. The steps lie only four to six rows apart, and wider terraces weren't tried. That, the slab's thinness and its k-mesh can each move a small value by a large part of itself. An Ehrlich–Schwoebel barrier is the descent's saddle less that of the terrace's hop. Against 5 measured barriers along steps, r²SCAN+rVV10's median error is 35% (0.27 eV), and against 10 measured Ehrlich–Schwoebel barriers it is 0.15 eV (120% of their mean size), with 0.68 eV the worst. PBEsol's are 39% and 136%, and RPBE's 30% and 98%. Always guessing the median measured value would err by 18% and 0.05 eV (44%), so both miss our marks. It was noticed afterwards that one measured descent probably counts from a trap at the step's brink. Counted so, r²SCAN+rVV10's median error falls to 0.10 eV (85%), which still misses. Real steps have kinks, at which descent can be easier."], "members": [{"member": "V(110)", "note": "Its own record lists a doubt, and the adatom is only metastable on the surface.", "PBEsol": 0.131, "r²SCAN+rVV10": 0.191, "RPBE": 0.237}, {"member": "Fe(110)", "RPBE": 0.256, "r²SCAN+rVV10": 0.258}, {"member": "Nb(110)", "note": "Its own record lists a doubt.", "PBEsol": 0.199, "r²SCAN+rVV10": 0.137, "RPBE": 0.337}, {"member": "Mo(110)", "note": "Its own record lists a doubt.", "r²SCAN+rVV10": 0.713, "PBEsol": 0.639, "RPBE": 0.704}, {"member": "Ta(110)", "note": "Its own record lists a doubt.", "PBEsol": 0.383, "r²SCAN+rVV10": 0.327, "RPBE": 0.514}], "agreement": {"margin": 0.02, "RPBE against r²SCAN+rVV10": {"on_each_member's_sign": {"agree": 5, "disagree": 0}, "on_each_pair's_order": {"agree": 7, "disagree": 2, "too_close_to_tell": 1}, "mean_difference": 0.0844, "mean_absolute_difference_as_percent_of_the_mean_size": 27.3, "mean_absolute_difference_in_changes_between_members_as_percent_of_their_mean_size": 47.1}, "PBEsol against r²SCAN+rVV10": {"on_each_member's_sign": {"agree": 4, "disagree": 0}, "on_each_pair's_order": {"agree": 5, "disagree": 1}, "mean_difference": -0.004, "mean_absolute_difference_as_percent_of_the_mean_size": 18.4, "mean_absolute_difference_in_changes_between_members_as_percent_of_their_mean_size": 28.1}}}, {"quantity": "energy at the step's foot, from the terrace, in eV", "methods_and_checks": ["Plane-wave PAW in the DFT code. Sites and paths were searched on a learned potential that was corrected to each member's first method, and were converged in every semilocal one, while any hybrid's values are single points. The steps lie only four to six rows apart, and wider terraces weren't tried. That, the slab's thinness and its k-mesh can each move a small value by a large part of itself. It is negative where the step's foot binds the adatom more strongly than the terrace does. It wasn't checked against measurements."], "members": [{"member": "V(110)", "note": "Its own record lists a doubt, and the adatom is only metastable on the surface.", "PBEsol": -0.552, "r²SCAN+rVV10": -0.398, "RPBE": -0.373}, {"member": "Fe(110)", "RPBE": -0.339, "r²SCAN+rVV10": -0.32}, {"member": "Nb(110)", "note": "Its own record lists a doubt.", "PBEsol": -0.592, "r²SCAN+rVV10": -0.563, "RPBE": -0.445}, {"member": "Mo(110)", "note": "Its own record lists a doubt.", "r²SCAN+rVV10": -0.542, "PBEsol": -0.542, "RPBE": -0.405}, {"member": "Ta(110)", "note": "Its own record lists a doubt.", "PBEsol": -0.524, "r²SCAN+rVV10": -0.526, "RPBE": -0.384}, {"member": "W(110)", "note": "Its own record lists a doubt.", "r²SCAN+rVV10": -0.434, "PBEsol": -0.434, "RPBE": -0.295}], "agreement": {"margin": 0.02, "RPBE against r²SCAN+rVV10": {"on_each_member's_sign": {"agree": 6, "disagree": 0}, "on_each_pair's_order": {"agree": 11, "disagree": 2, "too_close_to_tell": 2}, "mean_difference": 0.0903, "mean_absolute_difference_as_percent_of_the_mean_size": 20.8, "mean_absolute_difference_in_changes_between_members_as_percent_of_their_mean_size": 67.1}, "PBEsol against r²SCAN+rVV10": {"on_each_member's_sign": {"agree": 5, "disagree": 0}, "on_each_pair's_order": {"agree": 6, "disagree": 2, "too_close_to_tell": 2}, "mean_difference": -0.0362, "mean_absolute_difference_as_percent_of_the_mean_size": 7.5, "mean_absolute_difference_in_changes_between_members_as_percent_of_their_mean_size": 77.9}}}, {"quantity": "adsorption energy at the step's foot, in eV", "methods_and_checks": ["Plane-wave PAW in the DFT code. Sites and paths were searched on a learned potential that was corrected to each member's first method, and were converged in every semilocal one, while any hybrid's values are single points. The steps lie only four to six rows apart, and wider terraces weren't tried. That, the slab's thinness and its k-mesh can each move a small value by a large part of itself. An adsorption energy is from the clean slab and the free atom, and is negative where the atom binds. Against 26 measured adsorption energies of metal atoms, nearly all on metals, r²SCAN+rVV10's median error is 26% (0.53 eV; always guessing the measured median gives 15%), and it binds too strongly in 21. That misses our mark of 10%."], "members": [{"member": "V(110)", "note": "Its own record lists a doubt, and the adatom is only metastable on the surface.", "PBEsol": -5.925, "r²SCAN+rVV10": -5.063, "RPBE": -4.711}, {"member": "Fe(110)", "RPBE": -4.296, "r²SCAN+rVV10": -4.92}, {"member": "Nb(110)", "note": "Its own record lists a doubt.", "PBEsol": -5.732, "r²SCAN+rVV10": -5.032, "RPBE": -4.564}, {"member": "Mo(110)", "note": "Its own record lists a doubt.", "r²SCAN+rVV10": -4.984, "PBEsol": -5.714, "RPBE": -4.467}, {"member": "Ta(110)", "note": "Its own record lists a doubt.", "PBEsol": -6.043, "r²SCAN+rVV10": -5.418, "RPBE": -4.872}, {"member": "W(110)", "note": "Its own record lists a doubt.", "r²SCAN+rVV10": -5.185, "PBEsol": -5.885, "RPBE": -4.637}], "agreement": {"margin": 0.02, "all methods": {"on_each_member's_sign": {"agree": 6, "disagree": 0}, "on_each_pair's_order": {"agree": 13, "disagree": 1, "too_close_to_tell": 1}}, "RPBE against r²SCAN+rVV10": {"on_each_member's_sign": {"agree": 6, "disagree": 0}, "on_each_pair's_order": {"agree": 14, "disagree": 1}, "mean_difference": 0.509, "mean_absolute_difference_as_percent_of_the_mean_size": 10.0, "mean_absolute_difference_in_changes_between_members_as_percent_of_their_mean_size": 52.1}, "PBEsol against r²SCAN+rVV10": {"on_each_member's_sign": {"agree": 5, "disagree": 0}, "on_each_pair's_order": {"agree": 8, "disagree": 1, "too_close_to_tell": 1}, "mean_difference": -0.723, "mean_absolute_difference_as_percent_of_the_mean_size": 14.1, "mean_absolute_difference_in_changes_between_members_as_percent_of_their_mean_size": 49.4}}}]}